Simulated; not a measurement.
{"formula": "Mg2ZnMnO4", "space_group": "I-42m", "property": "magnetic ordering temperature, exchange couplings and magnons", "method": {"name": "r²SCAN+U (U = 1.7 eV on Mn) fit to collinear orders' energies, with a classical Monte Carlo", "program": "The DFT code and UppASD 6.0.2", "known_error": "On oxides and fluorides with a U it was mostly too low, and came within a quarter of the measured ordering temperature for 7 of 9 in our first test but only 1 of 11 in a second, where it gave 0.1 to 2 times the measured one, and it was far too high for a ferromagnetic iodide."}, "notes": ["The couplings are from the energies of collinear orders, with the relaxed crystal held. 18 runs were made, in cells of up to 32 atoms. The k-meshes have 24 to 75 points.", "The magnons are from linear spin-wave theory without anisotropy.", "The Curie–Weiss temperature is much rougher than an ordering temperature, and can have the wrong sign where couplings compete.", "A coupling's neighbours are the number of such pairs that an atom of its first site has, on average.", "With the same couplings, quantum spins S would have mean-field and Curie–Weiss temperatures (S + 1)/S times as large as these classical ones.", "With a U the couplings and magnons may still be too strong. Classical spins order too low, which can hide that in the temperature.", "The remaining notes are on the crystal's structure and ground state.", "In our tests on oxides of divalent Mn or Ni, the gap in r²SCAN with a U was mostly too narrow, by up to 1.8 eV.", "r²SCAN+U can choose the wrong magnetic order, or give one to a crystal that really has none."], "values": {"neel_temperature_K": 4.4, "mean_field_temperature_K": 10, "curie_weiss_temperature_K": -17, "model_keeps_the_order": true, "magnon_bandwidth_meV": 1.2, "fastest_magnon_speed_km_per_s": 0.57, "slowest_magnon_speed_km_per_s": 0.11, "mean_spins_with_what_they_induce_μB": {"Mn": 5.0}, "chief_couplings": [{"pair": "Mn–Mn", "distance_Å": 4.62, "neighbours": 4, "spins": "opposed", "J_meV": -0.79}, {"pair": "Mn–Mn", "distance_Å": 5.63, "neighbours": 8, "spins": "half opposed", "J_meV": -0.08}, {"pair": "Mn–Mn", "distance_Å": 6.53, "neighbours": 4, "spins": "parallel", "J_meV": -0.13}, {"pair": "Mn–Mn", "distance_Å": 8.62, "neighbours": 16, "spins": "half opposed", "J_meV": 0.0}, {"pair": "Mn–Mn", "distance_Å": 9.16, "neighbours": 2, "spins": "parallel", "J_meV": 0.01}]}, "structure": {"cell": {"a": 4.617, "c": 9.164}, "sites": [["Mg", "4d", 0, 0.5, 0.25], ["Zn", "2a", 0, 0, 0], ["Mn", "2b", 0, 0, 0.5], ["O", "8i", 0.2429, 0.2429, 0.1294]], "relaxed_in": "r²SCAN+U (U = 1.7 eV on Mn)", "starting_structure": "a calculated one from the Alexandria database"}, "ground_state": {"method": "r²SCAN+U", "program": "dft", "energy_above_hull_meV_per_atom": 82, "magnetic_order": "antiferromagnetic"}, "notes_on_the_results": {"notes": ["They are fitted to E = −Σ J e·e over pairs of unit vectors, so a positive J favours parallel spins. There are 6 couplings, out to 9.2 Å, which take in those of longer bonds. Of the couplings, 1 is too small to tell from none, and taken as none. The fit misses the energies by 0.00 meV per spin, where those energies span 3.5 meV per spin.", "All of one atom's couplings add up to: Mn +2.62 meV. In such a sum each counts as positive where it favours this order. In the model, parallel spins lie 3.5 meV per spin above this order, with the structure held.", "In the model this order is stable against every small turn, so no spiral, canting or other order lies lower."]}, "run_times": {"this_property": ["r²SCAN+U single point, 16 runs (spin-polarised): from 12 s (16 atoms, 75 k-points) to 33 s (32 atoms, 24 k-points) on 4 vCPUs (AMD EPYC), summing to 6.6 min.", "r²SCAN+U single point, 2 runs (32 atoms, 24 k-points, spin-polarised): 12 to 15 s each on 16 vCPUs (AMD EPYC).", "UppASD, classical Heisenberg Monte Carlo temperature scan with the model's ground state and spin waves (2 spins and 34 couplings per cell, supercells of some thousands of spins): 24 s on 16 vCPUs (AMD EPYC).", "Together these used 40 vCPU-minutes."]}}